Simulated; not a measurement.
{"formula": "MgSiO3", "space_group": "C2/c", "property": "point defect", "of": {"defect": "P on Si's site"}, "method": {"name": "r²SCAN supercell at one k-point, searched from several starting structures in PBEsol, corrected for its size, and set against HSE06's band edges", "program": "VASP 6.6.1, with our DFT code for the band edges and the permittivity, and pydefect 0.10.1 for the correction", "known_error": "Twenty donors' levels were 0.15 eV from measured ones on average, but the seven deeper than 0.1 eV were 0.4 off and the worst 1.4; formation energies were 0.5 eV off for Schottky and Frenkel pairs, nearly all in halides, and a like calculation of neutral oxygen vacancies was 0.8 eV off."}, "notes": ["Charges from +1 to −1 were calculated, in a supercell of 80 atoms whose images lie 10.1 Å apart. There, at one mean-value k-point, away from Γ, VASP relaxed twelve defect structures with PBEsol, and then, with r²SCAN, the best at each charge that the defect held. A relaxation stops, often at its first step in the second functional, once it is predicted to gain under 4 meV more in the first or 8 meV in the second, and that gain is counted. One that runs out of steps may have up to 50 meV left. The size correction (after Kumagai and Oba) uses a static permittivity of 6.0 to 7.0 by axis.", "The remaining notes are on the crystal's structure and ground state.", "The gap in r²SCAN is typically 20 to 30% too narrow, by our tests."], "caution": "Some of these results are doubtful; see the notes after them.", "values": {"host_band_gap_eV": 6.58, "stable_charges": [1, -1], "transition_levels": [{"charges": "+1/-1", "above_valence_band_eV": 5.02, "below_conduction_band_eV": 1.56}], "formation_energy_with_fermi_level_at_valence_band_top_eV": {"+1": -2.92, "0": 2.81, "-1": 7.12}, "formation_energy_with_fermi_level_in_mid_gap_eV": 0.37, "growth_for_these_energies": {"favours_the_defect": "most", "chemical_potentials_from_elements_at_0_K_eV": {"P": 0.0, "Si": -1.71}, "in_equilibrium_with": ["elemental P", "solid SiO₂ from the Materials Project", "solid Mg₂SiO₄ from the Materials Project", "solid Mg₃(PO₄)₂ from the Materials Project"]}}, "structure": {"cell": {"a": 10.064, "b": 8.719, "c": 5.309, "beta": 112.5}, "sites": [["Mg", "4e", 0, 0.0976, 0.25], ["Mg", "4e", 0, 0.7378, 0.25], ["Si", "8f", 0.2081, 0.4097, 0.2039], ["O", "8f", 0.1183, 0.0931, 0.6647], ["O", "8f", 0.1222, 0.2521, 0.1579], ["O", "8f", 0.1513, 0.4709, 0.8827]], "relaxed_in": "r²SCAN", "starting_structure": "a calculated one from the Materials Project"}, "ground_state": {"method": "r²SCAN", "program": "our DFT code", "energy_above_hull_meV_per_atom": 7, "magnetic_order": "none"}, "notes_on_the_results": {"notes": ["Aligned by the mean electrostatic potential, HSE06's valence-band top lies 0.87 eV below r²SCAN's, and its conduction-band bottom 0.24 eV above r²SCAN's, whose gap is 5.47 eV with the supercell's settings. Unless it is said below, a deep level stays put while those edges move, so its depth changes by that edge's shift.", "The level (+1/−1) takes more than one electron at once (negative U), and there the charge 0 lies 0.71 eV higher.", "At a charge of +1, it has 4 O at 1.51 to 1.58 Å, where Si had 4 O at 1.59 to 1.67 Å. At a charge of −1, it has 3 O at 1.58 to 1.65 Å, where Si had 4 O at 1.59 to 1.67 Å (of which 1 O is now 2.66 Å away), and lies 0.3 Å off the site, and one O atom has moved 1.4 Å away from the defect's site.", "At a charge of +1 at least one starting structure didn't settle, or rearranged the whole cell, and is left out.", "O₂ is taken as no richer than at 1000 K and 1 bar, and all else is at 0 K. With the Fermi level less than 2.92 eV above the valence-band top its energy is below zero, so it would form until it had pushed the Fermi level back.", "Only the nearest neighbours are listed, so longer bonds may be left out. HSE06 often makes so wide a gap too narrow, by a few tenths of an eV or, in the widest, by over 2 eV, so levels may lie further from one edge or both than is given, and one just inside the true gap may be missed. The edges' error also passes into the formation energies of charged states, and of those with a shallow or localised carrier.", "The remaining notes are on the crystal's structure and ground state.", "The crystal lies 7 meV per atom above another structure of this formula, a measured one (COD 1548551) in space group P2_1/c."]}, "run_times": {"this_property": ["Our DFT code, r²SCAN single point (20 atoms, 45 k-points): 10 s on 4 vCPUs (AMD EPYC 7R43).", "Our DFT code, HSE06 single point with band energies (20 atoms, 30 k-points, bands at 1 k-point): 41 s on 16 vCPUs (AMD EPYC).", "Our DFT code, r²SCAN single point with band energies (20 atoms, 100 k-points, bands at 4 k-points): 12 s on 4 vCPUs (AMD EPYC).", "Our DFT code, r²SCAN DFPT Γ-point phonons, permittivity and Born charges with their ground state (20 atoms, 45 k-points, further k-points of its own for the field's response): 2.0 min on 4 vCPUs (Intel Xeon Platinum 8488C).", "pydefect, finite-size charge corrections, 10 runs: 2 to 3 s each on 4 vCPUs (AMD EPYC), summing to 23 s.", "Its runs, timed or not, include those on the perfect crystal, and any on an element, but not those behind its hull of competing phases."]}}